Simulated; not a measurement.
{"formula": "Ba3Bi2MnO9", "space_group": "P-3m1", "property": "altermagnetism and spin splitting", "method": {"name": "r²SCAN+U (U = 1.7 eV on Mn)", "program": "dft", "known_error": "Its classing of a given order agreed with a second analysis for all 137 antiferromagnets in our tests, so it is as sure as the calculated order and structure."}, "notes": ["These values belong to the calculated collinear order, which may well not be the real one, and another order would have others.", "The values leave out spin–orbit coupling.", "The remaining notes are on the crystal's structure and ground state.", "A non-collinear magnetic order, of which none was calculated, may be lower.", "r²SCAN+U can choose the wrong magnetic order, or give one to a crystal that really has none."], "caution": "The crystal's structure or ground state is in some doubt; see the notes after the results.", "values": {"is_altermagnet": false, "largest_spin_moment_within_a_sphere_μB": 3.26}, "structure": {"cell": {"a": 5.937, "c": 7.298}, "sites": [["Ba", "1a", 0, 0, 0], ["Ba", "2d", "1/3", "2/3", 0.3386], ["Bi", "2d", "1/3", "2/3", 0.8199], ["Mn", "1b", 0, 0, 0.5], ["O", "3e", 0.5, 0, 0], ["O", "6i", 0.1585, 0.8415, 0.6577]], "relaxed_in": "r²SCAN+U (U = 1.7 eV on Mn)", "starting_structure": "a calculated one from the Open Quantum Materials Database"}, "ground_state": {"method": "r²SCAN+U", "program": "dft", "energy_above_hull_meV_per_atom": 41, "magnetic_order": "antiferromagnetic"}, "notes_on_the_results": {"notes": ["In the calculated order, spins are opposed in 2/3 of the Mn–Mn pairs at 5.94 Å and in all at 7.30 Å. The real crystal's pattern can be another.", "It isn't an altermagnet, since a translation takes one spin's atoms to the other's, which makes the two spins' bands the same at every k-point. None of the orders that were searched is one.", "The remaining notes are on the crystal's structure and ground state.", "The crystal's relaxation began in space group P-3c1 with 30 atoms in the primitive cell, and ended within 0.03 Å of the higher symmetry of space group P-3m1.", "In its magnetic order, a distortion strains the crystal by up to 0.3% and shifts atoms by up to 0.03 Å, which is averaged out in the structure that is given.", "The crystal comes out as a metal with its U, which suits insulators: a U favours moments, and an order of charges or orbitals that would open a gap can be missed."]}}